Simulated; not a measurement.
{"formula": "Gd(SO4)F", "space_group": "Pnma", "property": "electronic permittivity and Born charges", "method": {"name": "HSE06 perturbation theory, with the ions held, on the structure from r²SCAN, in its magnetic order", "program": "dft", "known_error": "In our tests of HSE06 on 15 magnetic insulators, beside four in which it gave no value or didn't finish, the electronic permittivity was typically 6% from the measured one, and no crystal's mean error was much over 10%, except in two compounds of Eu, whose values were 20 and 51% too high."}, "notes": ["The indices and the reflectance, at normal incidence, hold well below the gap and above the vibrations, and the polarisability is by Clausius and Mossotti's relation. A single permittivity is a mean over directions, and the single index and the reflectance follow from the mean electronic permittivity. The principal indices are listed lowest first, and the birefringence is their spread.", "Tensors have x along a and y in the plane of a and b, and a Born tensor is that of the atom at its site's listed position, with a row for each direction of the field. An element's sites are numbered in the structure's order.", "The structure's stability wasn't tested in HSE06.", "The remaining notes are on the crystal's structure and ground state.", "The gap in r²SCAN is typically 20 to 30% too narrow, by our tests.", "r²SCAN can choose the wrong magnetic order, or give one to a crystal that really has none."], "caution": "The crystal's structure or ground state is in some doubt; see the notes after the results.", "structure": {"cell": {"a": 8.449, "b": 7.039, "c": 6.443}, "sites": [["Gd", "4c", 0.0532, 0.25, 0.1496], ["S", "4c", 0.4076, 0.25, 0.8127], ["O", "4c", 0.0177, 0.25, 0.5133], ["O", "4c", 0.243, 0.25, 0.8786], ["O", "8d", 0.0606, 0.5835, 0.1739], ["F", "4c", 0.2927, 0.25, 0.2986]], "relaxed_in": "r²SCAN", "starting_structure": "a calculated one from the Materials Project"}, "values": {"electronic_permittivity": 2.63, "refractive_index": 1.62, "principal_refractive_indices": [1.6, 1.619, 1.644], "birefringence": 0.044, "reflectance_below_the_gap": 0.056, "electronic_polarisability_Å3_per_formula_unit": 8.04, "electronic_permittivity_tensor": [[2.62, 0, 0], [0, 2.56, 0], [0, 0, 2.7]], "born_charges_e": [{"site": "Gd", "mean": 4.15, "tensor": [[4.33, 0, -0.3], [0, 3.91, 0], [-0.06, 0, 4.22]]}, {"site": "S", "mean": 3.98, "tensor": [[3.96, 0, -0.3], [0, 3.72, 0], [-0.16, 0, 4.25]]}, {"site": "O1", "mean": -1.57, "tensor": [[-1.34, 0, 0.67], [0, -0.89, 0], [0.79, 0, -2.49]]}, {"site": "O2", "mean": -1.6, "tensor": [[-2.54, 0, 0.79], [0, -0.84, 0], [0.84, 0, -1.41]]}, {"site": "O3", "mean": -1.81, "tensor": [[-1.04, -0.15, -0.34], [-0.17, -2.59, -0.62], [-0.33, -0.61, -1.8]]}, {"site": "F", "mean": -1.34, "tensor": [[-2.34, 0, -0.45], [0, -0.71, 0], [-0.41, 0, -0.97]]}]}, "ground_state": {"method": "r²SCAN", "program": "dft", "energy_above_hull_meV_per_atom": 0, "magnetic_order": "antiferromagnetic", "kind_of_order_is_decided_in_this_method": false}, "notes_on_the_results": {"notes": ["The remaining notes are on the crystal's structure and ground state.", "The magnetic order is undecided, since the lowest states are too close to rank with confidence.", "The gap depends on the order: in r²SCAN and on the same k-points, another state, with a net moment of 3.5 μB per formula unit, has a gap that is 0.07 eV narrower."]}, "run_times": {"this_property": ["HSE06 single point (28 atoms, 8 k-points, spin-polarised): 37 s on 16 vCPUs (AMD EPYC).", "HSE06 DFPT permittivity and Born charges with their ground state (28 atoms, 8 k-points, further k-points of its own for the field's response, spin-polarised): 4.7 min on 32 vCPUs (AMD EPYC).", "Together these used 2.7 vCPU-hours."]}}